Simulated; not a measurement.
{"material": "amorphous SiO₂/largely crystalline HfO₂ with an oxide layer of 50% Be and 50% C, at 3.6×10¹⁴ cations/cm²", "family": "thinner and thicker dipole layers between amorphous silica and largely crystalline hafnia", "design": {"dopant": "Be", "codopant": "C", "share": 50, "cations": 4}, "added_cations_1e14_per_cm2": {"Be": 1.81, "C": 1.81}, "method": "Learned potentials made this structure. NEP89 quenched the two films, and PET-MAD relaxed them, and then, with every mass set to 25 u, melted the middle of the stack at 5000 K, held it at 3200 K for 4.5 ps, cooled it to 1400 K in 9 ps and then to 100 K, and relaxed it. r²SCAN at 500 eV (PAW, Γ point, dipole correction) then relaxed it for up to 12 steps, towards 0.12 eV/Å. Atoms tagged 0 stayed where the potentials put them, and those tagged 2 moved as one body. The undoped stacks' and crystalline oxides' values were calculated beforehand in the DFT code, with the same PAW files. A threshold shift is the vacuum step of a blank, which is the same stack with a layer of HfO₂, less this stack's. In trials with C alone, at eight cations a cell, no chain of bonds joined the silica to the hafnia in 12 of 16 cells. The shift of such a cell is that of two separate faces with the oxide between them, and not of a bonded gate stack. About half of the carbon was free CO₂. The blank's layer has as many cations as this one. What HSE06 adds to the blank is taken from a blank with eight. No cell was tested for whether bonds still join the silica to the hafnia.", "check_against_measurements": "At this dose the method failed its check. With La, Al and Y, mean shifts from the blank were 0.165 V off, where predicting no shift gives 0.166, though the three came out in the measured order. From the stack with no layer, which wasn't the check's zero, they were 0.05 V off. The measured values were interpolated or scaled from other doses, and the other elements and quantities are unchecked at this one. No measured shift was compared for Be. No measured shift was compared for C.", "limits": "There is no silicon channel, gate metal or fixed charge, and the layer was put at the interface by hand. The potentials have no explicit long-range electrostatics. PET-MAD's energies favour large dipoles more than r²SCAN's do, so it probably exaggerates differences between layers. The slab's free faces can set its gap. The melt's height is fixed by an assumed volume for each oxide, which the added thickness mostly repeats.", "note": "This is one small glass. Its step scatters from glass to glass by 0.6 to 1.2 V, depending on the layer, so only the mean of many is a prediction. A state's shares are as the DFT code divides it among the atoms, and another division would give other shares.", "zero_of_the_shifts": "The blank only adds HfO₂ to HfO₂, which should shift nothing, yet its vacuum step lies 0.21 ± 0.05 V from that of the stack with no layer, for an unknown cause. So the zero of these shifts is unsure by about that much, and those from the blank were mostly more negative than the measured ones. This layer's mean shift is negative from the blank and positive from the stack with no layer, so the calculation doesn't show which way it moves a threshold.", "threshold_shift_of_all_cells_V": {"mean": -0.078, "standard_error": 0.097, "cells": 120, "mean_from_the_stack_with_no_layer": 0.145}, "r2SCAN": {"vacuum_step_hafnia_less_silica_eV": -2.815, "slab_gap_eV": 3.779, "highest_filled_state_shares": {"O": 0.94, "Si": 0.02, "Hf": 0.02, "C": 0.0, "Be": 0.02}, "lowest_empty_state_shares": {"O": 0.4, "Si": 0.0, "Hf": 0.6, "C": 0.0, "Be": 0.0}, "threshold_shift_V": 0.963, "largest_force_left_eV_per_angstrom": 0.836, "dopants": {"Be": {"effective_coordination_number": 2.99, "oxygen_bond_angstrom": 1.585, "share_of_its_oxygens_on_Si": 0.29, "share_of_its_oxygens_on_Hf": 0.86}, "C": {"effective_coordination_number": 1.99, "oxygen_bond_angstrom": 1.157, "share_of_its_oxygens_on_Si": 0.0, "share_of_its_oxygens_on_Hf": 0.25}}, "Si_O_Si_bridges": 44, "oxygens_on_one_Si": 8, "O_O_bonds": 0}, "structure_from_the_learned_potentials": {"cell_angstrom": [10.5, 10.5, 28.0], "elements": "O O O O Si O Si O O O O O Si O O Si Si Si O Si Si O O O Si O Si O O Si O O O Si O O O O O Si Si O O Si O O O O O Si Si O O O O O O Si Si O Si O O O Si Si O O Si O O Si O O Hf Hf O O O O O O O O O Hf Hf O Hf O Hf Hf Hf Hf O O Hf O Hf O O O O O O O O Hf Hf O Hf Hf Hf O O O Hf O O O O O O Hf O Hf O O O O O O Hf Hf O O O Hf O O O O Hf Hf C O O C O Be Be O O O", "tags": "1011000011011110101110010000111011011111000100010111010000001110010100101121121211222112121112222122121112122222112222212112111112122121111222121111111111", "positions_angstrom": [[2.614, 10.173, 11.575], [8.443, 6.073, 7.887], [6.291, 5.414, 12.057], [5.214, 10.137, 11.915], [9.724, 2.888, 8.368], [2.887, 0.908, 8.072], [4.263, 3.494, 7.04], [10.034, 6.24, 5.877], [0.857, 8.938, 10.171], [10.235, 0.33, 11.492], [4.219, 4.968, 6.373], [8.469, 6.291, 10.533], [3.552, 1.846, 9.349], [3.972, 8.429, 10.141], [2.132, 4.671, 12.552], [7.697, 0.242, 5.898], [10.407, 2.741, 13.224], [8.454, 5.959, 6.253], [7.48, 1.088, 11.323], [2.602, 3.055, 12.054], [1.359, 5.071, 13.997], [3.634, 6.554, 8.235], [2.22, 6.694, 6.071], [9.452, 2.763, 11.922], [1.938, 1.7, 6.986], [7.77, 4.581, 5.663], [6.352, 8.117, 6.157], [4.83, 7.526, 6.013], [5.893, 6.664, 9.759], [6.074, 0.41, 10.768], [7.337, 4.422, 9.65], [3.028, 2.708, 6.284], [8.92, 8.879, 9.103], [8.705, 5.284, 9.249], [8.655, 2.882, 7.18], [9.254, 1.821, 9.5], [0.446, 9.154, 15.288], [4.136, 3.281, 12.492], [2.552, 2.359, 10.573], [9.069, 1.441, 11.05], [7.491, 9.409, 8.541], [9.236, 10.458, 5.454], [0.541, 7.594, 7.972], [1.014, 9.781, 11.536], [6.641, 9.567, 5.425], [3.904, 3.24, 8.632], [10.012, 4.357, 9.003], [6.594, 9.765, 9.793], [6.643, 8.289, 7.74], [4.275, 6.886, 9.691], [6.89, 5.716, 10.607], [6.368, 9.004, 14.699], [7.672, 0.173, 7.532], [9.854, 1.646, 14.241], [0.144, 10.117, 7.739], [0.609, 8.67, 5.57], [5.844, 3.1, 6.869], [0.024, 8.908, 8.82], [0.727, 7.261, 6.371], [7.322, 1.73, 5.345], [1.32, 8.229, 14.318], [1.456, 2.255, 12.895], [3.692, 5.856, 10.782], [1.306, 0.767, 5.814], [0.179, 10.134, 6.109], [3.929, 9.156, 11.602], [0.671, 2.4, 7.787], [3.966, 7.957, 12.692], [3.73, 6.478, 6.638], [7.495, 7.1, 5.611], [4.954, 1.277, 9.953], [7.357, 3.101, 6.252], [2.861, 8.328, 15.016], [4.577, 8.668, 18.978], [7.289, 7.068, 22.226], [0.996, 3.388, 18.547], [2.32, 1.3, 15.816], [8.437, 1.819, 22.654], [4.938, 5.262, 18.958], [8.763, 3.57, 20.841], [2.041, 1.533, 18.517], [9.995, 1.922, 19.068], [3.186, 5.315, 22.652], [0.789, 3.566, 20.649], [0.75, 8.818, 22.607], [0.533, 0.079, 18.591], [4.37, 5.284, 12.534], [8.438, 8.817, 22.655], [6.197, 3.655, 18.438], [6.037, 3.571, 20.642], [3.579, 8.608, 17.153], [3.584, 1.954, 17.24], [0.683, 7.252, 18.349], [7.289, 3.569, 22.228], [3.192, 8.822, 22.651], [5.996, 8.82, 22.596], [4.628, 8.821, 21.121], [7.528, 1.042, 18.273], [9.88, 8.819, 21.132], [3.192, 1.819, 22.65], [7.394, 5.576, 18.199], [3.508, 3.569, 20.833], [2.744, 3.851, 17.736], [10.468, 4.23, 13.876], [6.882, 0.741, 15.015], [3.513, 7.069, 20.841], [0.02, 3.66, 16.899], [4.628, 1.821, 21.121], [7.292, 0.068, 22.228], [0.748, 1.82, 22.609], [9.88, 1.82, 21.133], [2.042, 3.567, 22.231], [6.068, 10.405, 18.513], [5.012, 3.588, 16.751], [8.761, 7.072, 20.836], [5.992, 5.32, 22.598], [2.042, 7.069, 22.232], [6.039, 7.067, 20.64], [0.791, 7.072, 20.647], [1.806, 9.158, 17.884], [3.512, 0.072, 20.834], [10.357, 5.28, 18.966], [7.986, 5.094, 15.221], [2.046, 0.068, 22.233], [1.035, 6.653, 14.074], [6.099, 7.064, 18.503], [4.906, 7.045, 16.831], [10.016, 6.794, 16.891], [4.944, 1.923, 18.906], [0.744, 5.323, 22.6], [2.465, 6.701, 17.497], [8.434, 5.322, 22.651], [4.626, 5.318, 21.123], [3.663, 5.289, 16.535], [5.996, 1.822, 22.595], [8.028, 3.284, 17.588], [2.272, 4.655, 15.24], [9.143, 5.038, 17.248], [9.946, 0.715, 17.005], [8.765, 0.069, 20.842], [0.79, 0.068, 20.652], [6.04, 0.068, 20.642], [0.529, 0.623, 15.413], [9.876, 5.322, 21.127], [7.42, 4.264, 14.629], [10.072, 8.84, 19.051], [4.522, 10.49, 17.055], [6.63, 10.125, 14.844], [7.048, 8.735, 18.127], [8.754, 1.864, 17.9], [3.914, 7.532, 14.138], [6.848, 3.448, 14.057], [0.947, 8.883, 12.872], [4.28, 6.051, 14.42]]}, "structure_after_r2SCAN": {"cell_angstrom": [10.5, 10.5, 28.0], "elements": "O O O O Si O Si O O O O O Si O O Si Si Si O Si Si O O O Si O Si O O Si O O O Si O O O O O Si Si O O Si O O O O O Si Si O O O O O O Si Si O Si O O O Si Si O O Si O O Si O O Hf Hf O O O O O O O O O Hf Hf O Hf O Hf Hf Hf Hf O O Hf O Hf O O O O O O O O Hf Hf O Hf Hf Hf O O O Hf O O O O O O Hf O Hf O O O O O O Hf Hf O O O Hf O O O O Hf Hf C O O C O Be Be O O O", "tags": "1011000011011110101110010000111011011111000100010111010000001110010100101121121211222112121112222122121112122222112222212112111112122121111222121111111111", "positions_angstrom": [[2.452, 10.24, 11.523], [8.443, 6.073, 7.887], [6.167, 5.082, 11.994], [5.104, 10.113, 11.895], [9.724, 2.888, 8.368], [2.887, 0.908, 8.072], [4.263, 3.494, 7.04], [10.034, 6.24, 5.877], [0.804, 8.859, 10.199], [10.067, 0.247, 11.419], [4.219, 4.968, 6.373], [8.36, 6.18, 10.562], [3.494, 1.848, 9.338], [3.871, 8.371, 10.239], [1.898, 4.366, 12.53], [7.697, 0.242, 5.898], [10.189, 2.461, 13.238], [8.454, 5.959, 6.253], [7.363, 1.066, 11.264], [2.382, 2.773, 12.081], [1.078, 4.838, 13.904], [3.634, 6.554, 8.235], [2.22, 6.694, 6.071], [9.32, 2.661, 11.905], [1.938, 1.7, 6.986], [7.77, 4.581, 5.663], [6.352, 8.117, 6.157], [4.83, 7.526, 6.013], [5.791, 6.58, 9.847], [5.971, 0.358, 10.742], [7.287, 4.351, 9.546], [3.028, 2.708, 6.284], [8.915, 8.88, 9.109], [8.659, 5.247, 9.236], [8.655, 2.882, 7.18], [9.21, 1.805, 9.458], [-0.33, 8.584, 15.111], [3.899, 2.952, 12.571], [2.413, 2.295, 10.518], [8.942, 1.386, 10.976], [7.491, 9.409, 8.541], [9.236, 10.458, 5.454], [0.541, 7.594, 7.972], [0.883, 9.768, 11.526], [6.641, 9.567, 5.425], [3.904, 3.24, 8.632], [10.012, 4.357, 9.003], [6.536, 9.736, 9.766], [6.643, 8.289, 7.74], [4.18, 6.842, 9.745], [6.797, 5.555, 10.596], [5.35, 8.184, 15.111], [7.672, 0.173, 7.532], [9.438, 1.365, 14.141], [0.144, 10.117, 7.739], [0.609, 8.67, 5.57], [5.844, 3.1, 6.869], [0.024, 8.908, 8.82], [0.727, 7.261, 6.371], [7.322, 1.73, 5.345], [0.82, 7.927, 14.185], [1.225, 1.958, 12.898], [3.522, 5.794, 10.79], [1.306, 0.767, 5.814], [0.179, 10.134, 6.109], [3.753, 9.202, 11.645], [0.671, 2.4, 7.787], [3.595, 8.234, 12.878], [3.73, 6.478, 6.638], [7.495, 7.1, 5.611], [4.873, 1.264, 9.956], [7.357, 3.101, 6.252], [2.23, 7.887, 15.108], [3.449, 7.978, 19.095], [6.06, 6.324, 22.323], [-0.225, 2.648, 18.646], [1.17, 0.622, 15.97], [7.207, 1.074, 22.75], [3.775, 4.531, 19.025], [7.534, 2.826, 20.938], [0.812, 0.799, 18.643], [8.747, 1.183, 19.137], [1.957, 4.571, 22.748], [-0.44, 2.822, 20.745], [-0.48, 8.074, 22.703], [-0.675, -0.656, 18.637], [4.211, 4.97, 12.409], [7.209, 8.072, 22.751], [5.181, 2.757, 18.521], [4.808, 2.826, 20.738], [2.43, 7.892, 17.217], [2.414, 1.223, 17.41], [-0.471, 6.548, 18.462], [6.06, 2.824, 22.324], [1.963, 8.078, 22.747], [4.767, 8.076, 22.692], [3.399, 8.076, 21.217], [6.143, 0.667, 18.523], [8.651, 8.075, 21.228], [1.962, 1.075, 22.746], [6.265, 4.808, 18.301], [2.279, 2.824, 20.93], [1.551, 3.118, 17.899], [10.25, 3.908, 13.946], [6.348, -0.228, 15.121], [2.283, 6.325, 20.938], [-1.085, 2.98, 16.957], [3.399, 1.076, 21.217], [6.062, -0.677, 22.324], [-0.482, 1.076, 22.705], [8.65, 1.075, 21.23], [0.812, 2.823, 22.327], [4.853, 9.699, 18.65], [3.902, 2.753, 16.969], [7.532, 6.328, 20.932], [4.762, 4.575, 22.695], [0.812, 6.324, 22.328], [4.809, 6.323, 20.736], [-0.439, 6.327, 20.744], [0.604, 8.46, 17.888], [2.282, -0.673, 20.93], [9.157, 4.548, 19.048], [7.288, 4.332, 15.091], [0.817, -0.676, 22.329], [0.623, 6.386, 13.728], [5.033, 6.361, 18.639], [3.832, 6.342, 17.01], [8.903, 6.126, 16.977], [3.671, 1.145, 19.094], [-0.485, 4.579, 22.696], [1.375, 6.036, 17.764], [7.205, 4.577, 22.747], [3.396, 4.574, 21.219], [2.668, 4.581, 17.048], [4.766, 1.077, 22.691], [6.941, 2.577, 17.472], [1.857, 4.541, 15.298], [8.025, 4.354, 17.264], [8.734, -0.019, 17.027], [7.535, -0.676, 20.938], [-0.439, -0.677, 20.748], [4.81, -0.676, 20.738], [-0.571, 0.022, 15.441], [8.646, 4.578, 21.223], [6.916, 3.407, 14.465], [8.892, 8.113, 19.155], [3.375, 9.792, 17.202], [5.846, 9.232, 15.095], [5.935, 8.092, 18.308], [7.546, 1.158, 17.954], [3.505, 7.366, 14.077], [6.536, 2.524, 13.855], [0.756, 8.903, 12.886], [3.929, 5.922, 14.055]]}, "run_times": ["melt and quench of 2 cells with the learned potential PET-MAD, 64 runs (154 atoms): 2,190 to 4,213 s each on 4 vCPUs (AMD EPYC, Intel Xeon).", "r²SCAN relaxation, 121 runs (154 atoms): 111 to 4,008 s each on 16 vCPUs (AMD EPYC, Intel Xeon).", "HSE06 single point, 4 runs (154 atoms): 328 to 388 s each on 16 vCPUs (AMD EPYC)."]}